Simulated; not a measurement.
{"formula": "Ca(SeH)I", "space_group": "P6_3mc", "property": "band gap", "method": {"name": "HSE06, without phonons or spin–orbit coupling, but for the values that name the coupling", "program": "dft", "known_error": "In our tests on crystals other than halides to which it gave 4 to 6 eV, HSE06 missed 14 measured band gaps by 0.4 eV on average, nearly always too narrow, and 28 edges of absorption by as much, either way."}, "notes": ["The change that spin–orbit coupling makes to the gap is from HSE06 made self-consistent with it."], "structure": {"cell": {"a": 4.538, "c": 13.048}, "sites": [["Ca", "2b", "1/3", "2/3", 0], ["H", "2a", 0, 0, 0.208], ["Se", "2a", 0, 0, 0.096], ["I", "2b", "1/3", "2/3", 0.3581]], "relaxed_in": "r²SCAN+rVV10", "starting_structure": "a calculated one, made by putting other elements into a structure from the Materials Project or the Crystallography Open Database and relaxing it with the learned potential PET-OMat"}, "values": {"band_gap_eV": 4.52, "gap_type": "indirect", "valence_top_at": "Γ", "conduction_bottom_at": "M", "least_direct_gap_eV": 4.77, "least_direct_gap_at": "Γ", "band_gap_with_spin_orbit_eV": 4.26, "least_direct_gap_with_spin_orbit_eV": 4.51}, "ground_state": {"method": "r²SCAN+rVV10", "program": "dft", "energy_above_hull_meV_per_atom": 40, "band_gap_eV": 3.85, "band_gap_with_spin_orbit_eV": 3.62, "magnetic_order": "none"}, "run_times": {"this_property": ["HSE06 single point with band energies (8 atoms, 32 k-points, bands at 1 k-point): 7 s on 16 vCPUs (AMD EPYC).", "HSE06 single point (8 atoms, 32 k-points): 11 s on 16 vCPUs (Intel Xeon).", "HSE06+SOC single point (8 atoms, 32 k-points): 95 s on 16 vCPUs (Intel Xeon).", "Together these used 30 vCPU-minutes."]}}